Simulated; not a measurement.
{"formula": "LaMg2Zn2Ga2", "space_group": "R-3m", "property": "relaxed structure and formation energy", "method": {"name": "r²SCAN", "program": "dft", "known_error": "On alloys and other crystals with few anions or none in our tests, it missed measured formation enthalpies by 0.05 eV per atom and volumes by 1.5% on average. Its competing phases and elements may have used any of our builds. Put on one zero, their energies agreed within 0.13 meV per atom in nine of ten, but about one magnetic run in fifty ended in another state."}, "notes": ["A learned potential took the relaxation's first steps, and DFT finished it. No distortion of lower symmetry was looked for, except any that an order of spins or orbitals brings, so the crystal may be unstable against one.", "The hull is built from a list of measured and predicted phases of these elements, in the same method. Most of those were relaxed by a learned potential and then loosely by DFT, which in a few left the potential's cell as it was.", "The states at the Fermi level are averaged over about 0.1 eV.", "Our list of phases has no other structure of this formula, so none was compared."], "structure": {"cell": {"a": 4.391, "c": 25.745}, "sites": [["La", "3a", 0, 0, 0], ["Mg", "6c", 0, 0, 0.1358], ["Zn", "6c", 0, 0, 0.4153], ["Ga", "6c", 0, 0, 0.2515]], "relaxed_in": "r²SCAN", "before_relaxation": {"source": "a calculated one from the Alexandria database", "space_group": "R-3m", "cell": {"a": 4.451, "c": 25.519}, "sites": [["La", "3a", 0, 0, 0], ["Mg", "6c", 0, 0, 0.136], ["Zn", "6c", 0, 0, 0.4141], ["Ga", "6c", 0, 0, 0.2534]]}}, "values": {"formation_energy_eV_per_atom": -0.416, "energy_above_hull_meV_per_atom": 21, "cohesive_energy_eV_per_atom": 2.7, "band_gap_eV": 0.0, "states_at_fermi_level_per_eV_per_atom": 0.22, "unenhanced_sommerfeld_coefficient_mJ_per_K2_per_mol_of_atoms": 0.52, "density_g_per_cm3": 5.3, "volume_Å3_per_atom": 20.47, "magnetic_order": "none", "dimensions_of_bonding": 3, "is_polar": false, "nearest_neighbours_Å": {"Zn–Ga": 2.54, "Mg–Zn": 2.89, "La–Ga": 3.3}, "neighbours": {"La": "6 Ga at 3.30 Å, 6 Zn at 3.30 Å and 2 Mg at 3.50 Å", "Mg": "3 Zn at 2.89 Å, 4 Ga (3 at 2.89 and 1 at 2.98 Å), 3 Mg at 2.99 Å and 1 La at 3.50 Å", "Zn": "3 Ga at 2.54 Å, 3 Mg at 2.89 Å and 3 La at 3.30 Å", "Ga": "3 Zn at 2.54 Å, 4 Mg (3 at 2.89 and 1 at 2.98 Å) and 3 La at 3.30 Å"}, "lowest_mixture_of_other_formulas": [{"formula": "LaMg2Ga2", "space_group": "I4/mmm", "share_of_atoms": 0.476, "formation_energy_eV_per_atom": -0.523, "structure_is_from": "OQMD"}, {"formula": "MgZn2", "space_group": "P6_3/mmc", "share_of_atoms": 0.286, "formation_energy_eV_per_atom": -0.165, "structure_is_from": "the Materials Project"}, {"formula": "LaZn2Ga2", "space_group": "I4/mmm", "share_of_atoms": 0.238, "formation_energy_eV_per_atom": -0.59, "structure_is_from": "Alexandria"}], "energy_above_that_mixture_meV_per_atom": 21}, "notes_on_the_results": {"notes": ["The formation energy is relative to double hcp La, hcp Mg, hcp Zn and α-Ga.", "No lower state came from starting with parallel or opposed spins."]}, "run_times": {"relaxation_and_ground_state": ["The learned potential PET-MAD, first guess at the structure, which DFT may not use (7 atoms): 13 s on 4 vCPUs (AMD EPYC).", "r²SCAN single point, 7 runs: from 7 s (7 atoms, 256 k-points, light settings) to 16 s (14 atoms, 128 k-points, spin-polarised, light settings) on 4 vCPUs (AMD EPYC), summing to 81 s.", "r²SCAN single point, 2 runs (14 atoms, 128 k-points, spin-polarised, light settings): 8 to 11 s each on 16 vCPUs (AMD EPYC).", "r²SCAN relaxation (7 atoms, 338 k-points, 4 steps): 15 s on 4 vCPUs (AMD EPYC).", "r²SCAN single point with band energies (7 atoms, 392 k-points, bands at 156 k-points): 24 s on 4 vCPUs (AMD EPYC).", "Together these used 14 vCPU-minutes."]}}